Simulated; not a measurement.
{"formula": "(NH4)2ReCl6", "space_group": "Fm-3m", "property": "relaxed structure and formation energy", "method": {"name": "r²SCAN+rVV10", "program": "dft", "known_error": "On molecular and organic crystals with hydrogen in our tests, none with a Hubbard U, it put 14 formation energies 0.1 eV per atom below their measured enthalpies, and made volumes 5% too small, on average. Its competing phases and elements may have used any of our builds. Put on one zero, their energies agreed within 0.13 meV per atom in nine of ten, but about one magnetic run in fifty ended in another state."}, "notes": ["A learned potential took the relaxation's first steps, and DFT finished it. No distortion of lower symmetry was looked for, except any that an order of spins or orbitals brings, so the crystal may be unstable against one.", "The values with spin–orbit coupling rest on a further run, with no atom moved and the spins started along c. All the others leave it out.", "The hull is built from a list of measured and predicted phases of these elements, in the same method. Most of those were relaxed by a learned potential and then loosely by DFT, which in a few left the potential's cell as it was.", "In our tests the cohesive energies of 22 transition metals missed by 0.4 eV per atom on average, and a compound carries its elements' errors in proportion.", "The formation energy leaves out zero-point energy, which matters with so much hydrogen, and in our tests those of compounds rich in N–H bonds lay 0.06 to 0.19 eV per atom below their measured enthalpies.", "The cohesive energy is relative to free atoms, and not to free molecules.", "Our list of phases has no other structure of this formula, so none was compared.", "Its gap is called direct or indirect in the zone of the magnetic cell, which is twice as large as the crystal's primitive cell and folds its bands.", "Without a U, the gap in r²SCAN+rVV10 of a compound with moments on an open d shell can be several times too narrow.", "The magnetic orders were compared without spin–orbit coupling, which is strong on Re, and can change which is lowest.", "r²SCAN+rVV10 can choose the wrong magnetic order, or give one to a crystal that really has none."], "values": {"formation_energy_eV_per_atom": -0.814, "energy_above_hull_meV_per_atom": 0, "cohesive_energy_eV_per_atom": 3.41, "band_gap_eV": 1.65, "gap_is_direct": false, "least_direct_gap_eV": 1.9, "density_g_per_cm3": 3.09, "volume_Å3_per_atom": 13.73, "magnetic_order": "antiferromagnetic", "kind_of_order_is_decided_in_this_method": true, "net_moment_μB_per_formula_unit": 0.0, "formation_energy_with_spin_orbit_eV_per_atom": -0.81, "band_gap_with_spin_orbit_eV": 1.65, "dimensions_of_bonding": 0, "is_polar": false, "nearest_neighbours_Å": {"N–H": 1.03, "Re–Cl": 2.36}, "neighbours": {"N": "4 H at 1.03 Å", "H": "1 N at 1.03 Å, facing 3 Cl at 2.70 Å (N–H···Cl 130°)", "Re": "6 Cl at 2.36 Å [ReCl₆ octahedron]", "Cl": "1 Re at 2.36 Å"}, "lowest_mixture_of_other_formulas": [{"formula": "NH4Cl", "space_group": "P-43m", "share_of_atoms": 0.529, "formation_energy_eV_per_atom": -0.706, "structure_is_from": "the Materials Project"}, {"formula": "NH4ReCl6", "space_group": "C2/c", "share_of_atoms": 0.353, "formation_energy_eV_per_atom": -0.81, "structure_is_by_analogy": true}, {"formula": "ReCl3", "space_group": "R-3m", "share_of_atoms": 0.118, "formation_energy_eV_per_atom": -0.916, "structure_is_from": "the Materials Project"}], "energy_above_that_mixture_meV_per_atom": -46}, "measured": ["Measured: formation enthalpy -1036 kJ/mol.", "Measured: formation enthalpy -1056 kJ/mol, or -0.6438 eV/atom.", "Measured: formation enthalpy -1056 kJ/mol."], "structure": {"cell": {"a": 9.774}, "sites": [["N", "8c", 0.25, 0.25, 0.25], ["H", "32f", 0.3106, 0.3106, 0.3106], ["Re", "4a", 0, 0, 0], ["Cl", "24e", 0.2416, 0, 0]], "relaxed_in": "r²SCAN+rVV10", "before_relaxation": {"source": "a calculated one from the Materials Project", "space_group": "Fm-3m", "cell": {"a": 10.017}, "sites": [["N", "8c", 0.25, 0.25, 0.25], ["H", "32f", 0.3097, 0.3097, 0.3097], ["Re", "4a", 0, 0, 0], ["Cl", "24e", 0.2377, 0, 0]]}}, "notes_on_the_results": {"notes": ["The strongest bonds, judged by their lengths, form separate ReCl₆ and NH₄ groups, and the shortest contact between those is H–Cl at 2.70 Å. Between atoms other than H it is N–Cl at 3.46 Å.", "The formation energy is relative to N₂ molecules, H₂ molecules, hcp Re and Cl₂ molecules.", "The relaxed crystal is itself among the listed phases, one from the Materials Project, and the Materials Project or the COD lists a sample in its space group."]}, "run_times": {"relaxation_and_ground_state": ["r²SCAN+rVV10 single point, 3 runs (17 atoms, 4×4×4 k-mesh): from 5 s (light settings) to 7 s (spin-polarised, light settings) on 4 vCPUs (AMD EPYC), summing to 19 s.", "r²SCAN+rVV10 single point, 3 runs (34 atoms, 32 k-points, spin-polarised, light settings): 6 to 8 s each on 16 vCPUs (AMD EPYC), summing to 21 s.", "r²SCAN+rVV10 relaxation, 3 runs (spin-polarised): from 7 s (17 atoms, 6×6×6 k-mesh, 2 steps) to 15 s (34 atoms, 108 k-points, 5 steps) on 16 vCPUs (AMD EPYC), summing to 34 s.", "r²SCAN+rVV10 single point with band energies, 3 runs (34 atoms, spin-polarised): from 8 s (18 k-points, bands at 12 k-points) to 15 s (108 k-points, bands at 34 k-points) on 16 vCPUs (AMD EPYC), summing to 37 s.", "r²SCAN+rVV10+SOC single point with band energies (34 atoms, 18 k-points, bands at 12 k-points): 23 s on 16 vCPUs (AMD EPYC).", "Together these used 32 vCPU-minutes."]}}